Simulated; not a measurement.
{"step": "SiBrCH3* → CH3* + SiBr*", "face": "C54-TiSi₂(111)", "about": "Part of a network of reactions for the thermal atomic layer deposition of TiSi2 on itself. The slab was cut from the crystal at rev-vdW-DF2's lattice (a = 4.805, b = 8.267, c = 8.541 Å), and is 6.9 Å thick, with its lowest 42% of atoms held and Si outermost. In rev-vdW-DF2 it had the lowest surface energy of 26 endings of 9 low-index faces that aren't polar, each in its smallest cell, at chemical potentials midway between those of the film's equilibria with its two neighbouring solids. In rev-vdW-DF2's tests of this slab with Cl, CO and an adatom, a finer k-mesh than the energies' moved an energy of adsorption by up to 0.01 eV (1.1%), a wider cell (where the site was the same) by 0.006 eV (0.5%), and more held layers by 0.04 eV (3.5%), where the percentages are of those energies' mean size. The film is taken to be this form of the crystal, though it may grow in another, or be amorphous.", "method": "Plane-wave PAW DFT in our DFT code. rev-vdW-DF2 made the structures and vibrations, from starts that learned potentials proposed, and r²SCAN+rVV10, optB88-vdW and RPBE are single points on those structures. optB88-vdW is close kin to rev-vdW-DF2, so their agreement shows little, and RPBE has no dispersion, so it binds large fragments too weakly. A star marks what is adsorbed. Each fragment is alone in its cell on a clean face, where a film that grows is crowded and rough. Energies are electronic, with no zero-point energy unless they say so. The slab is Ti24Si48, with its lowest 30 atoms held, in a cell of 1.36 nm² by 22.5 Å, with a dipole correction. Its k-mesh is 2×2 shifted for structures and 3×3 for energies, which are extrapolated from a Gaussian smearing of 0.2 eV. Each energy had a search for lower electronic states. rev-vdW-DF2's also tested for a magnet, and the other methods have spin only where it found one. Wavenumbers are with the slab held still, so by the reduced mass the stretch of a bond to one of its atoms is too low, by up to about half where that atom is much the lighter. Reactants and products are each at their lowest found, and apart, from runs that aren't among those timed here. Atoms count as bonded within 1.22 times the sum of their covalent radii plus 0.1 Å, and hollows of different stacking aren't told apart.", "search": "The learned potential PET-MAD began 18 scans and 40 guesses with the bonds half made, and refined the lowest, which it also tried at 24 other places. Another learned potential climbed from 32 copies of the lowest tops. DFT tried 4 of the lowest paths, and a lower one may exist. Moves between sites and conformers are taken to be faster than the step. One calculator jumped between all these structures, which is the likely cause of any warning on its trajectory's energy.", "known_errors": ["Against 15 barriers of small molecules on Ru, Rh, Ir and NiAl, derived from measurements (three are those of functionals that match molecular beams, one of them RPBE), the mean absolute error was 0.41 eV (46% of the mean size) in rev-vdW-DF2, 0.50 (55%) in r²SCAN+rVV10, 0.35 (39%) in optB88-vdW and 0.16 (18%) in RPBE. On average rev-vdW-DF2 put the 7 from the gas 0.56 eV (77%) too low, the 5 splittings on the surface 0.29 eV (31%) too low and the 3 recombinations 0.28 eV (22%) too high. In rev-vdW-DF2, 29 differences between them of over 0.2 eV (0.87 on average) were 58% off, and 86% had the right sign. So rev-vdW-DF2 missed our pass mark (0.2 eV and 25%, with differences under 50% off and 85% right in sign). RPBE met it. Trends between faces are barely tested. No measured case had a halogen, a precursor or a large ligand, or was on Mo or a silicide.", "A random 162 steps were searched again on PET-MAD alone, about three times as hard and from another seed. In rev-vdW-DF2 its top was over 0.1 eV lower (about 14% of a typical barrier) in 24, and that much higher in 11. Only 10 of the lower ones were converged saddles that lead to the products, and those were at most 0.5 eV lower.", "As a test of the program alone, VASP made r²SCAN+rVV10 single points on the same structures for 1099 steps of smaller fragments without spin. Its barriers differed from our DFT code's by a mean 0.004 eV (0.6% of their mean size), and by at most 0.03."], "outcome": "The top is a saddle that was converged on DFT's forces, with a negative curvature along its mode. DFT relaxations from its two sides gave the structures before and after it. Those could stop at 0.05 eV/Å, so either may be a shelf and no true minimum.", "top_above_the_reactants_eV": {"rev-vdW-DF2": 1.35, "r²SCAN+rVV10": 1.52, "optB88-vdW": 1.36, "RPBE": 1.39, "range": "0.17 eV, 12% of their mean size (0.17 eV without RPBE)"}, "reaction_energy_eV": {"rev-vdW-DF2": 0.39, "r²SCAN+rVV10": 0.45, "optB88-vdW": 0.51, "RPBE": 0.51, "range": "0.12 eV, 26% of their mean size (0.12 eV without RPBE)", "signs": "agree"}, "rates": {"about": "By transition-state theory, at kT/h over the highest in free energy of the top and the two sides, with no tunnelling, diffusion or count of equivalent paths. Where two fragments meet, a constant is per site, and is to be multiplied by both coverages. The adsorbate's atoms vibrate harmonically on a rigid slab, with imaginary modes and those under 50 cm⁻¹ raised to that, which understates the entropy of what is loosely bound.", "°C": [200, 300, 400], "forward": {"rev-vdW-DF2_zero_point_change_to_the_top_eV": -0.05, "rev-vdW-DF2_prefactor_over_the_top_at_300_°C_per_s": "5.6e+12", "log10_rate_constant_per_s": {"rev-vdW-DF2": [-1.1, 1.3, 3.1], "r²SCAN+rVV10": [-2.9, -0.2, 1.8], "optB88-vdW": [-1.3, 1.2, 3.0], "RPBE": [-1.6, 1.0, 2.8], "range": [1.8, 1.5, 1.3], "range_without_RPBE": [1.8, 1.5, 1.3]}}, "backward": {"rev-vdW-DF2_zero_point_change_to_the_top_eV": -0.03, "rev-vdW-DF2_prefactor_over_the_top_at_300_°C_per_s": "9.7e+12", "log10_rate_constant_per_s": {"rev-vdW-DF2": [3.0, 4.8, 6.0], "r²SCAN+rVV10": [1.9, 3.9, 5.2], "optB88-vdW": [4.2, 5.7, 6.8], "RPBE": [3.9, 5.5, 6.6], "range": [2.3, 1.8, 1.6], "range_without_RPBE": [2.3, 1.8, 1.6]}}}, "in_rev-vdW-DF2": {"apart": {"SiBrCH3*": "Si to 2 Si and 1 Ti", "CH3*": "C to 1 Si", "SiBr*": "Si to 3 Si and 2 Ti"}, "along_the_path": {"before": {"eV_against_the_top_on_the_structures_mesh": -1.35, "parting_C1–Si5_Å": 1.89, "bonded": "Si to 2 Si and 1 Ti"}, "top": {"eV_against_the_top_on_the_structures_mesh": 0.0, "parting_C1–Si5_Å": 2.34, "bonded": "C to 1 Si; Si to 1 Si and 1 Ti"}, "after": {"eV_against_the_top_on_the_structures_mesh": -1.65, "parting_C1–Si5_Å": 3.49, "bonded": "C to 1 Si; Si to 2 Si and 2 Ti"}}, "at_the_top": {"bonds_to_the_slab_Å": {"C1–Si(s)": [2.1], "Si5–Si(s)": [2.35], "Si5–Ti(s)": [2.43]}, "own_bonds_Å": {"C1–H2": 1.1, "C1–H3": 1.11, "C1–H4": 1.1, "C1–Si5": 2.34, "Si5–Br6": 2.26}, "bader_charge_e": -0.52, "bader_charges_e": {"C1": -0.66, "H2": 0.05, "H3": 0.03, "H4": 0.05, "Si5": 0.63, "Br6": -0.63}, "work_function_eV": {"clean": 4.68, "with_it": 4.46}, "d_band_centre_of_the_bonded_atoms_when_clean_eV": 1.13, "largest_move_of_a_slab_atom_Å": 0.51, "wavenumbers_cm-1": "204i 22 39 88 119 148 210 246 368 436 575 688 1179 1359 1367 2882 2954 3035", "structure_Å": "C1 0.00 0.00 2.18; H2 0.67 -0.85 1.95; H3 0.54 0.58 2.95; H4 -0.94 -0.34 2.64; Si5 0.18 2.19 1.38; Br6 -1.27 3.03 2.90; Si(s) -0.58 0.32 0.19; Ti(s) 0.85 2.37 -0.95"}}, "notes_on_the_results": {"doubts": ["The minimum just after the top lies 0.69 eV below the products apart, so the way back from there is that much higher."]}, "run_times": ["a search for a fragment's poses with the learned potential PET-MAD (78 atoms): 416 s on 16 vCPUs (AMD EPYC).", "a search for a step's saddles with the learned potential PET-MAD (78 atoms): 1,545 s on 16 vCPUs (AMD EPYC).", "rev-vdW-DF2 search for a saddle and its ends in our DFT code, with the learned potential PET-MAD choosing the steps, 2 runs (78 atoms): 612 to 1,081 s each on 16 vCPUs (AMD EPYC).", "rev-vdW-DF2 relaxation of a slab in our DFT code (72 atoms): 25 s on 16 vCPUs (AMD EPYC).", "rev-vdW-DF2 single point on a slab in our DFT code, with a search for lower electronic states, 3 runs (72 to 78 atoms): 15 to 329 s each on 16 vCPUs (AMD EPYC).", "r²SCAN+rVV10 single point on a slab in our DFT code, with a search for lower electronic states, 2 runs (72 to 78 atoms): 68 to 138 s each on 16 vCPUs (AMD EPYC).", "optB88-vdW single point on a slab in our DFT code, with a search for lower electronic states, 2 runs (72 to 78 atoms): 23 to 61 s each on 16 vCPUs (AMD EPYC).", "RPBE single point on a slab in our DFT code, with a search for lower electronic states, 2 runs (72 to 78 atoms): 31 to 44 s each on 16 vCPUs (AMD EPYC).", "searches for saddles and their ends with a learned potential, and not DFT (78 atoms): 26 s on one shared H100.", "rev-vdW-DF2 force constants of an adsorbate by finite differences in our DFT code (78 atoms): 710 s on 16 vCPUs (AMD EPYC)."]}